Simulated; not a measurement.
{"formula": "TeO3", "space_group": "C2/m", "property": "Seebeck coefficient against doping and temperature", "of": {"carriers": "electrons"}, "method": {"name": "Boltzmann equation at a constant relaxation time, on r²SCAN's bands with spin–orbit coupling and without rVV10", "program": "The DFT code and BoltzTraP2 26.3.1", "known_error": "In our only tests with gaps over 1 eV in r²SCAN, on three oxides and TiCoSb, whose gaps reach 2.2 eV, it fell short of all 14 measured coefficients, typically by a third."}, "notes": ["BoltzTraP2 interpolated the bands from 201 k-points that symmetry leaves distinct, and misses further points near the edges by about 2 meV.", "Each mass is that of one parabolic band with as many electrons and the same conductivity or Seebeck coefficient.", "The values without an axis are for grains of all orientations side by side. In so low a symmetry the axes are the conductivity's principal ones, which are found anew at each doping and temperature.", "While one sign of carrier conducts, the coefficient depends on how the relaxation time changes with energy, and not on its length. The second set of values has scattering in proportion to the density of states, which in doped crystals missed measurements by more, nearly always falling short, and sometimes had the wrong sign.", "The highest power factor is sought among the dopings of 10¹⁷ to 10²¹ per cm³ that give the coefficient the carriers' own sign, and leave the Fermi level within 0.5 eV of the gap.", "Doping only moves the Fermi level in the static crystal's bands, which is crude at 10²¹ per cm³. Phonon drag and polarons are left out, and whether the crystal can be so doped or so heated isn't calculated.", "The remaining notes are on the crystal's structure and ground state.", "The gap in r²SCAN+rVV10 is typically 20 to 30% too narrow, by our tests."], "caution": "Some of these results are doubtful; see the notes after them.", "structure": {"cell": {"a": 5.166, "b": 8.939, "c": 4.975, "beta": 109.62}, "sites": [["Te", "4g", 0, 0.1664, 0], ["O", "4i", 0.1961, 0, 0.2314], ["O", "8j", 0.2375, 0.1885, 0.7707]], "relaxed_in": "r²SCAN+rVV10", "starting_structure": "a calculated one from the Alexandria database"}, "values": {"net_doping_per_cm3": [1e+18, 1e+19, 1e+20, 1e+21], "seebeck_coefficient_microvolt_per_K": {"300 K": [-396, -206, -66, null], "600 K": [-488, -293, -121, null], "900 K": [-543, -346, -164, null]}, "seebeck_coefficient_with_scattering_by_density_of_states_microvolt_per_K": {"300 K": [-344, -161, -39, null], "600 K": [-435, -241, -79, null], "900 K": [-487, -291, -113, null]}, "seebeck_coefficient_by_axis_microvolt_per_K": {"best conducting": {"300 K": [-397, -207, -67, null], "600 K": [-489, -294, -123, null], "900 K": [-545, -348, -166, null]}, "second": {"300 K": [-396, -207, -66, null], "600 K": [-489, -293, -122, null], "900 K": [-544, -348, -166, null]}, "third": {"300 K": [-395, -205, -64, null], "600 K": [-485, -290, -118, null], "900 K": [-538, -341, -158, null]}}, "conductivity_over_relaxation_time_1e18_per_ohm_m_s": {"300 K": [0.059, 0.59, 5.5, null], "600 K": [0.057, 0.56, 5.3, null], "900 K": [0.054, 0.53, 5.1, null]}, "conductivity_over_relaxation_time_by_axis_1e18_per_ohm_m_s": {"best conducting": {"300 K": [0.068, 0.68, 6.3, null], "600 K": [0.065, 0.65, 6.1, null], "900 K": [0.062, 0.62, 5.9, null]}, "second": {"300 K": [0.068, 0.67, 6.3, null], "600 K": [0.065, 0.65, 6.1, null], "900 K": [0.062, 0.62, 5.9, null]}, "third": {"300 K": [0.042, 0.42, 3.8, null], "600 K": [0.04, 0.39, 3.6, null], "900 K": [0.037, 0.37, 3.4, null]}}, "fermi_level_above_the_conduction_band_bottom_eV": {"300 K": [-0.05, 0.02, 0.15, null], "600 K": [-0.16, -0.04, 0.14, null], "900 K": [-0.3, -0.11, 0.11, null]}, "conductivity_mass_in_electron_masses": {"300 K": [0.47, 0.48, 0.52, null], "600 K": [0.5, 0.5, 0.53, null], "900 K": [0.53, 0.53, 0.56, null]}, "seebeck_mass_in_electron_masses": {"300 K": [0.47, 0.47, 0.49, null], "600 K": [0.48, 0.48, 0.49, null], "900 K": [0.49, 0.49, 0.5, null]}, "highest_power_factor_over_relaxation_time_1e10_W_per_m_K2_s": {"300 K": 2.9, "600 K": 7.8, "900 K": 14}, "doping_at_that_power_factor_per_cm3": {"300 K": 3e+19, "600 K": 8e+19, "900 K": 2e+20}, "seebeck_coefficient_at_that_power_factor_microvolt_per_K": {"300 K": -130, "600 K": -136, "900 K": -136}, "gap_of_these_bands_eV": 2.86}, "ground_state": {"method": "r²SCAN+rVV10", "program": "dft", "energy_above_hull_meV_per_atom": 72, "magnetic_order": "none"}, "notes_on_the_results": {"notes": ["The bands have a gap of 2.86 eV, against a gap of 2.85 eV without spin–orbit coupling.", "Within 0.3 eV of their bottom, the conduction bands have minima at Γ (one valley).", "A null Seebeck coefficient at one doping is where the Fermi level would lie over 0.5 eV beyond the gap, which wasn't calculated.", "The remaining notes are on the crystal's structure and ground state.", "The crystal lies 72 meV per atom above another structure of this formula, a measured one (COD 7035629) in space group R-3c, whose strongest bonds, judged by their lengths, form a three-dimensional network."]}, "run_times": {"this_property": ["r²SCAN single point, 2 runs (8 atoms): 7 s (100 k-points) and 12 s (392 k-points) on 4 vCPUs (AMD EPYC).", "r²SCAN single point with band energies, 3 runs (8 atoms, 100 k-points): from 5 s (bands at 15 k-points) to 10 s (bands at 187 k-points) on 4 vCPUs (AMD EPYC), summing to 20 s.", "r²SCAN+SOC single point with band energies, 3 runs (8 atoms, 100 k-points): from 6 s (bands at 12 k-points) to 13 s (bands at 113 k-points) on 16 vCPUs (AMD EPYC), summing to 30 s.", "BoltzTraP2, band interpolation and Boltzmann transport (8 atoms, 9 bands, 201 irreducible k-points): 13 s on 4 vCPUs (AMD EPYC).", "BoltzTraP2, band interpolation and search for valleys (8 atoms, 9 bands, 201 irreducible k-points): 6 s on 4 vCPUs (AMD EPYC).", "Together these used 12 vCPU-minutes."]}}